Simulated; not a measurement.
{"formula": "Ag2Al2Te3Se", "space_group": "C2", "property": "point defect", "of": {"defect": "interstitial H"}, "method": {"name": "r²SCAN+rVV10 supercell at one k-point, searched from several starting structures in PBEsol, corrected for its size, and set against HSE06's band edges", "program": "VASP 6.6.1, with our DFT code for the band edges and the permittivity, and pydefect 0.10.1 for the correction", "known_error": "Hydrogen's levels were 0.07 eV from measured ones on average in eight semiconductors; formation energies were 0.5 eV off for Schottky and Frenkel pairs, nearly all in halides, and a like calculation of neutral oxygen vacancies was 0.8 eV off."}, "notes": ["Charges from +1 to −1 were calculated, in a supercell of 48 atoms whose images lie 11.6 Å apart. There, at one mean-value k-point, away from Γ, VASP relaxed twelve defect structures with PBEsol, and then, with r²SCAN+rVV10, the best at each charge that the defect held. A relaxation stops, often at its first step in the second functional, once it is predicted to gain under 4 meV more in the first or 8 meV in the second, and that gain is counted. One that runs out of steps may have up to 50 meV left. The size correction (after Kumagai and Oba) uses a static permittivity of 9.1 to 9.4 by axis.", "H₂ is taken as no richer than at 1000 K and 1 bar, and all else is at 0 K.", "Only its likeliest places were calculated, so a lower one may have been missed. Only the nearest neighbours are listed, so longer bonds may be left out.", "The remaining notes are on the crystal's structure and ground state.", "r²SCAN+rVV10 puts Cu's and Ag's filled d levels too high, so such a compound's gap is typically 0.6 to 1.1 eV too narrow, and can close.", "With spin–orbit coupling a gap in r²SCAN+rVV10 is usually too narrow, so it needn't be nearer the real one than the gap without."], "structure": {"cell": {"a": 13.175, "b": 6.289, "c": 6.218, "beta": 117.11}, "sites": [["Ag", "4c", 0.1188, 0, 0.8582], ["Al", "4c", 0.1205, 0.4774, 0.3822], ["Te", "2a", 0, 0.7102, 0], ["Te", "4c", 0.25, 0.7346, 0.7307], ["Se", "2b", 0, 0.27, 0.5]], "relaxed_in": "r²SCAN+rVV10", "starting_structure": "a calculated one from the Open Quantum Materials Database"}, "values": {"host_band_gap_eV": 2.07, "stable_charges": [1, -1], "transition_levels": [{"charges": "+1/-1", "above_valence_band_eV": 0.81, "below_conduction_band_eV": 1.26}], "formation_energy_with_fermi_level_at_valence_band_top_eV": {"+1": 0.97, "-1": 2.59}, "formation_energy_with_fermi_level_in_mid_gap_eV": 1.56, "growth_for_these_energies": {"favours_the_defect": "most", "chemical_potentials_from_elements_at_0_K_eV": {"H": -0.71}, "in_equilibrium_with": ["H₂ gas at 1000 K and 1 bar"]}}, "ground_state": {"method": "r²SCAN+rVV10", "program": "our DFT code", "energy_above_hull_meV_per_atom": 15, "magnetic_order": "none"}, "notes_on_the_results": {"notes": ["Aligned by the mean electrostatic potential, HSE06's valence-band top lies 0.33 eV below r²SCAN+rVV10's, and its conduction-band bottom 0.13 eV above r²SCAN+rVV10's, whose gap is 1.61 eV with the supercell's settings. These values leave out spin–orbit coupling, which narrows the ground state's gap by 0.13 eV. Unless it is said below, a deep level stays put while those edges move, so its depth changes by that edge's shift.", "The level (+1/−1) takes more than one electron at once (negative U), and there the charge 0 lies 0.74 eV higher by a hydrogen-like estimate.", "At a charge of +1, it has 1 Te at 1.74 Å and 1 Ag at 1.97 Å. At a charge of −1, it has 2 Al at 1.77 Å."]}, "run_times": {"this_property": ["Our DFT code, r²SCAN single point, 2 runs (8 atoms): 12 s (48 k-points) and 15 s (180 k-points) on 4 vCPUs (AMD EPYC).", "Our DFT code, r²SCAN single point with band energies, 3 runs (8 atoms): from 7 s (48 k-points, bands at 5 k-points) to 23 s (75 k-points, bands at 4 k-points) on 4 vCPUs, summing to 46 s.", "Our DFT code, HSE06 single point with band energies (8 atoms, 50 k-points, bands at 3 k-points): 1.7 min on 16 vCPUs (AMD EPYC).", "Our DFT code, r²SCAN DFPT Γ-point phonons, permittivity and Born charges with their ground state (8 atoms, 72 k-points, 6×6×6 k-mesh for the density and further k-points of its own for the field's response): 6 s on one H100 GPU.", "pydefect, finite-size charge corrections, 12 runs: 2 to 3 s each on 4 vCPUs, summing to 25 s.", "Its runs, timed or not, include those on the perfect crystal, and any on an element, but not those behind its hull of competing phases."]}}